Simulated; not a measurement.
{"subject": "Diffusion of one Cu adatom on Ta(110) with Ru in a quarter of its top layer", "series": ["Adatoms on Ta(110) with Ru in a quarter of its top layer, in which the adatom changes", "Cu adatoms on Ta(110), with a solute in a quarter of its top layer, in which the solute changes"], "substrate": "The cell has Ru₄Ta₆₀ and one adatom, in 11.41 × 11.41 Å at 109°, and is 22.5 Å high. It was cut from the bcc crystal (a = 3.294 Å in r²SCAN+rVV10), with close-packed rows along x, and its lowest 32 atoms are held. The added element's arrangement is a chosen model, p(2×2), and wasn't compared with others, such as mixed, clustered or misfitted ones. The clean slab was relaxed in each semilocal method, also from one random shake, which found nothing lower by over 0.02 eV. No other reconstruction was tried, whatever the real face does.", "method": {"r²SCAN+rVV10": "Plane-wave PAW in the DFT code, with a cutoff of 450 eV (the middle of a smooth one), 3 × 3 k-points centred on Γ, Gaussian smearing of 0.15 eV extrapolated to zero, and a dipole correction. Sites and saddles were run without spin, unless a test of each found a lower magnetic state. Each site and saddle is converged to 0.03 eV/Å on DFT's own forces, and each saddle's DFT curvature along its path is negative or nearly zero, unless a doubt says otherwise. Forces had an SCF tolerance of 1e-6 eV an atom, which is looser than the default. Each energy had the default, and the program's search for lower electronic states.", "PBEsol": "Converged in the same way at its own lattice constant (-0.4%), with a cutoff of 420 eV. Its points began at r²SCAN+rVV10's, and it had no search of its own for other sites or paths.", "RPBE": "Converged in the same way at its own lattice constant (+1.4%), with a cutoff of 420 eV. Its points began at r²SCAN+rVV10's, and it had no search of its own for other sites or paths.", "search": "The learned potential PET-MAD-S v1.6.0 and then PET-OMat-S v1.0.0, corrected to this case's 21 r²SCAN+rVV10 points, proposed the structures. From 13 unlike places it found 3 sites and traced 7 paths between sites, and 5 exchanges with one surface atom, of which DFT followed the lowest if it came within about 0.6 eV of the hops. Every energy here is DFT's, but which sites a saddle joins, and the stability of each point in other directions, rest on that corrected potential. An exchange that DFT didn't follow can still end far below the adatom's lowest site.", "left_out": "The energies have no zero-point or thermal part, and no spin–orbit coupling. The cell is neutral, and the surface has no defects but those named."}, "known_errors": ["No measurement on a strained, capped, alloyed or partly covered metal was compared. Against 87 measured barriers on flat faces, mostly of metals, r²SCAN+rVV10's median error is 26% (0.08 eV), more often too high than too low, which misses our mark of 20%. Between cases that share an adatom or a substrate and differ by over 0.1 eV, it has the right order in 169 of 186 pairs, with a mean error of 47% of the mean difference. The measurements have errors too, and those of different laboratories sometimes differ severalfold. On the 67 that all three have, the median errors are 25% in r²SCAN+rVV10, 26% in PBEsol and 19% in RPBE.", "Against 26 measured adsorption energies of metal atoms, nearly all on metals, r²SCAN+rVV10's median error is 26% (0.53 eV; always guessing the measured median gives 15%), and it binds too strongly in 21. That misses our mark of 10%.", "A harder search from other starts, begun on another potential, was made for 24 random cases of this sort. It changed none of 31 barriers by over 0.03 eV, and 2 more had a value in only one of the searches. Rearranged structures are only met by chance, and it met one over 0.1 eV below the usual search's lowest in 1 of those cases. In one its lowest site was 1.6 eV (20%) higher.", "In 15 random cases on flat metals, two more layers with a finer k-mesh and more vacuum changed barriers by a mean of 0.01 eV (2% of their mean size) and at most 0.03 eV, and adsorption energies by a mean of 0.04 eV (1% or less of their mean size) and at most 0.14 eV. In 1 case the larger cell gave no barrier. In one more the two cells' lowest sites were unlike structures, 2.8 eV apart.", "In 11 random cases on flat metals, a wider cell changed barriers by a mean of 0.01 eV (3% of their mean size) and at most 0.07 eV, and adsorption energies by a mean of 0.04 eV (1% of their mean size) and at most 0.11 eV. In one more the two cells' lowest sites were unlike structures, 1.1 eV apart."], "meanings": "An adsorption energy is from the clean slab and the free atom, and is negative where the atom binds. A barrier for hopping is the highest saddle on the lowest route that was found from the adatom's lowest site to a copy of it, less that site's energy. A structure counts as rearranged, and not as a site, if an atom of the slab has left its place, or if the adatom lies over 2 Å below where it would touch the slab from above (by covalent radii).", "energies_eV": {"barrier for hopping, in the easiest direction": {"r²SCAN+rVV10": 0.488, "PBEsol": 0.507, "RPBE": 0.378}, "adsorption energy": {"r²SCAN+rVV10": -3.945, "PBEsol": -3.891, "RPBE": -3.086}}, "agreement_between_methods": ["The barrier for hopping spans 0.129 eV among these 3 methods, or 28% of their mean size.", "The adsorption energy spans 0.859 eV among these 3 methods, or 24% of their mean size.", "They agree on the sign of each energy that more than one of them gives."], "rates_per_second": {"about": "At 25, 100, 250 and 400 °C, for crossing one copy of that saddle from the site that its barrier counts from, by transition-state theory with no tunnelling or recrossing. Every method takes r²SCAN+rVV10's prefactors, which treat the adatom alone, on a held slab, as a quantum harmonic oscillator. The prefactors haven't been checked against measurements, and an error of 0.1 eV in a barrier changes a rate 49-fold at 25 °C and 5.6-fold at 400 °C.", "hopping, in the easiest direction": {"prefactor": "1.8e12, 1.8e12, 1.8e12, 1.8e12 (from vibrations of 1.7, 3.6 and 5.2 THz at the site, and 3.3 and 5.5 THz across the saddle)", "r²SCAN+rVV10": "1.0e4, 4.6e5, 3.5e7, 3.9e8", "PBEsol": "4.8e3, 2.5e5, 2.3e7, 2.8e8", "RPBE": "7.2e5, 1.4e7, 4.1e8, 2.6e9", "fastest_over_slowest": "1.5e2, 55, 17, 9.2"}}, "routes_in_r²SCAN+rVV10": {"barrier for hopping, in the easiest direction": "Routes of this height span the whole plane. On the corrected potential one of them has 2 moves, of 3.6 and 2.2 Å, and advances by (1.9, -5.4) Å."}, "sites_and_saddles_in_r²SCAN+rVV10": {"lowest site": {"place": "a long bridge (the lattice's own site)", "nearest_neighbours_A": "1 Ru at 2.49, 1 Ta at 2.56, 2 Ta at 2.85", "height_over_the_clean_slab's_outermost_atom_A": 1.74, "most_displaced_atom_of_the_slab": "Ta, by 0.08 Å", "adatom's_Bader_charge_e": -0.34, "adatom's_Hirshfeld_moment_muB": 0.0, "change_in_the_work_function_eV": -0.13, "atoms_around_the_adatom_A": "Cu 0.00 0.00 0.00; Ru 0.91 1.29 -1.92; Ta -1.08 -1.53 -1.74; Ta 1.77 -1.46 -1.69; Ta -1.97 1.18 -1.69; Ta -0.06 -0.09 -3.93"}, "saddle of the hop": {"energy_over_the_lowest_site_eV": 0.488, "place": "a short bridge", "nearest_neighbours_A": "1 Ta at 2.49, 1 Ta at 2.55", "height_over_the_clean_slab's_outermost_atom_A": 2.02, "most_displaced_atom_of_the_slab": "Ta, by 0.07 Å", "adatom's_Bader_charge_e": -0.38, "adatom's_Hirshfeld_moment_muB": 0.0, "change_in_the_work_function_eV": -0.19, "adatom's_rough_share_of_the_motion_along_the_path": 0.97, "atoms_around_the_adatom_A": "Cu 0.00 0.00 0.00; Ta -1.37 -0.13 -2.07; Ta 1.56 -0.13 -2.00; Ta -0.37 -2.78 -1.95; Ru 0.55 2.58 -2.18; Ta -2.27 2.56 -1.99"}, "other site 1": {"energy_over_the_lowest_site_eV": 0.092, "place": "a threefold site", "nearest_neighbours_A": "1 Ru at 2.53, 2 Ta at 2.58", "height_over_the_clean_slab's_outermost_atom_A": 1.71, "most_displaced_atom_of_the_slab": "Ru, by 0.18 Å", "adatom's_Bader_charge_e": -0.37, "adatom's_Hirshfeld_moment_muB": 0.0, "change_in_the_work_function_eV": -0.12, "atoms_around_the_adatom_A": "Cu 0.00 0.00 0.00; Ru 1.42 -1.00 -1.84; Ta 0.31 1.92 -1.69; Ta -1.70 -0.93 -1.69; Ta -2.52 1.78 -1.71; Ta -0.67 0.47 -3.91; Ta -0.64 -3.59 -1.73; Ta 3.17 1.80 -1.73"}}, "clean_surface": {"work_function_eV": {"r²SCAN+rVV10": 4.68, "PBEsol": 4.62, "RPBE": 4.37}, "top_layer's_d_band_centre_from_the_Fermi_level_eV": {"r²SCAN+rVV10": {"Ru": -1.13, "Ta": 1.08}}}, "free_atom": {"moment_muB": {"r²SCAN+rVV10": 1.0, "PBEsol": 1.0, "RPBE": 1.0}}, "run_times": ["r²SCAN+rVV10 relaxation of a bulk metal in the DFT code (1 atoms): 12 s on 8 vCPUs (AMD EPYC).", "r²SCAN+rVV10 relaxation of a clean slab (64 atoms): 1,039 s on 16 vCPUs (AMD EPYC).", "search for sites and paths on the learned potential PET-MAD-S v1.6.0 (65 atoms): 310 s on 8 vCPUs (Intel Xeon).", "r²SCAN+rVV10 single points that steer the search in the DFT code, 3 runs (65 atoms): 264 to 581 s each on 16 vCPUs (AMD EPYC, Intel Xeon).", "search for sites and paths on the learned potential PET-OMat-S v1.0.0, corrected to the DFT points so far, 2 runs (65 atoms): 247 to 362 s each on 8 vCPUs (AMD EPYC).", "r²SCAN+rVV10 points that settle a minimum, and its search for lower states, in the DFT code, 2 runs (65 atoms): 1,406 to 1,919 s each on 16 vCPUs (Intel Xeon).", "r²SCAN+rVV10 points that settle a saddle, and its search for lower states, in the DFT code (65 atoms): 1,623 s on 16 vCPUs (Intel Xeon).", "r²SCAN+rVV10 single point of a clean slab, with the search for lower states, in the DFT code (64 atoms): 1,387 s on 16 vCPUs (AMD EPYC).", "r²SCAN+rVV10 states of a free atom in the DFT code (1 atoms): 31 s on 8 vCPUs (AMD EPYC).", "r²SCAN+rVV10 single points for the adatom's vibrations in the DFT code, 2 runs (65 atoms): 453 to 1,445 s each on 16 vCPUs (Intel Xeon).", "PBEsol relaxation of a bulk metal in the DFT code (1 atoms): 8 s on 8 vCPUs (AMD EPYC).", "PBEsol relaxation of a clean slab, 2 runs (64 atoms): 42 to 626 s each on 16 vCPUs (AMD EPYC).", "PBEsol single point of a clean slab, with the search for lower states, in the DFT code (64 atoms): 708 s on 16 vCPUs (AMD EPYC).", "PBEsol states of a free atom in the DFT code (1 atoms): 11 s on 8 vCPUs (AMD EPYC).", "PBEsol points that settle a minimum, and its search for lower states, in the DFT code, 2 runs (65 atoms): 810 to 1,769 s each on 16 vCPUs (Intel Xeon).", "PBEsol points that settle a saddle, and its search for lower states, in the DFT code (65 atoms): 592 s on 16 vCPUs (AMD EPYC).", "RPBE relaxation of a bulk metal in the DFT code (1 atoms): 9 s on 8 vCPUs (AMD EPYC).", "RPBE relaxation of a clean slab, 2 runs (64 atoms): 51 to 738 s each on 16 vCPUs (AMD EPYC).", "RPBE single point of a clean slab, with the search for lower states, in the DFT code (64 atoms): 703 s on 16 vCPUs (AMD EPYC).", "RPBE states of a free atom in the DFT code (1 atoms): 11 s on 8 vCPUs (AMD EPYC).", "RPBE points that settle a minimum, and its search for lower states, in the DFT code, 2 runs (65 atoms): 496 to 753 s each on 16 vCPUs (AMD EPYC, Intel Xeon 6975P-C).", "RPBE points that settle a saddle, and its search for lower states, in the DFT code (65 atoms): 751 s on 16 vCPUs (AMD EPYC)."]}